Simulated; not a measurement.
{"subject": "A step of wet etching: the Zr–O bond of Zr(OH)₃–OSi(OH)₃, attacked in water by HF, with 3 further water molecules", "context": "The cluster is a free molecule that stands for one site of a silicate of Zr, with no lattice to hold it. A metal starts with at most four neighbours here, fewer than it has in many solids, and so may react far more easily than its film. Its levels include its uptake of water, which is taken to be fast, so they aren't like for like with a nonmetal's. It can take up only the case's own few waters, which it shares with any second metal, so it may still have too few. The etchant is met in dilute HF. Clusters and etchants are crossed systematically, so this needn't be a workable etch, and one step's rate isn't a film's etch rate.", "cluster_smiles": "O[Si](O)(O)[O:2][Zr:1]([OH])([OH])[OH]", "etchant_smiles": "[FH:3]", "numbered_atoms": "1 is the centre, 2 leaves it, and 3 or an atom like it attacks. Protons on N, O, S and halogens are free to move, so the names are of the starting forms.", "total_charge": 0, "method": {"search": "A learned potential (OrbMol-v2), with a correction for the solvent that we fitted to DFT, searched at random for the complexes, intermediates and saddles, with protons passing directly or by way of the other molecules. It kept only paths on which the named etchant breaks the named bond, though a water may bind the centre too, and which leave the cluster's other bonds whole. So an attack by another of the molecules, on another bond or on a capping group may be faster. It also left out structures with a further bridge to a metal, which can be much lower. Most of that search ran on a quicker network that we taught to copy the potential, which then refined the lowest. A second search tried more of the waters on each metal, and other ways of sharing them and their protons, at the minima and saddles of the likelier paths, and a third did so again at those that then seemed to decide the barrier. DFT converged those that seemed clearly lower, and ωB97M-V chose among them. B3LYP-D4 binds each of a metal's ligands about 10 kJ/mol more weakly than ωB97M-V. That, and its liking for H₃O⁺, were then allowed for in choosing those forms, the paths and the side wells. All structures are closed shells, so no path by way of radicals, or of the solid's own electrons and holes, was searched.", "structures_and_vibrations": "B3LYP-D4 in PySCF, in a C-PCM continuum of water with SMD's radii (but at least 2 Å for metals), then converged the lowest candidates, followed each saddle downhill to both its ends by relaxations in short steps, and gave the vibrations, by differences of its forces. Its basis is def2-SVP on H to F, and def2-TZVP on heavier atoms without the main groups' f functions, with diffuse functions on N, chalcogens and halogens. Every structure, vibration and energy here is from DFT or beyond. ", "energies": "Final energies are single points by PySCF, in the def2-TZVPD basis with density fitting, in SMD's continuum of water at 25 °C, with SMD18's radii for Br and I and at least 2 Å for each metal. Elements past Kr have def2's scalar-relativistic core potentials, and there is no other relativity, no spin–orbit coupling and no counterpoise correction. The second continuum is C-PCM, with 1.2 times the van der Waals radii (1.32 Å for H, and at least 2.4 Å for metals) and no surface tensions. The values in a vacuum are on the same structures. There most ions with two or more negative charges don't bind their last electrons, which only the basis holds in. CCSD(T) is a composite estimate of its basis limit in a vacuum, with ωB97M-V's solvation energy added: Hartree–Fock in quadruple zeta, MP2's correlation extrapolated from triple and quadruple zeta (both by PySCF), and Psi4's DLPNO-CCSD(T) less its local MP2 in triple zeta, with its normal cut-offs, but for a tight one on pairs and looser ones on triples. The bases are jun-cc-pV(n+d)Z for H, B to F and Al to Cl, cc-pwCVnZ for the d block, and aug-cc-pwCVnZ less its highest diffuse shell for the heavier p block, with core potentials from Cu on. The d block's outer cores and the heavier p block's d shells are correlated, and other cores are frozen. On 14 small reactions of ours, the local approximation was 0.014 eV (0.6% of their mean size) from canonical CCSD(T) on average, and at most 0.04 eV (3%), and bound every complex a little too weakly.", "charges_and_bond_orders": "Charges, Wiberg's bond orders (both in intrinsic atomic orbitals) and frontier levels are ωB97M-V's in SMD. Atoms are numbered by their lines in that point's own structure, and angles are in degrees.", "free_energies": "A free energy adds to each method's energy the zero-point and thermal terms of a rigid rotor and harmonic oscillator, with Grimme's free-rotor entropy for soft modes, at 1 mol/L. Each state is the lowest arrangement that was found for it, with no symmetry number or entropy of conformers, so values are for one bond. Changes of conformer and of hydrogen bonds, the moves of protons away from an intermediate's centre or within the reactants' and products' complexes, and a metal's uptake of water are all taken to be fast.", "barriers_and_rates": "The barrier is the largest rise in free energy along the path, from the separate reactants, their complex, or any intermediate that is reached before that rise's top. B3LYP-D4, with estimated thermal terms, judges which minima off the path are so reached. But where such a minimum seemed deep enough to raise the barrier, and its way in lay within about 30 kJ/mol of that top, ωB97M-V at 25 °C settles it for all methods. Every method's barrier is along the path that is lowest by ωB97M-V, which needn't be its own lowest. Rates are Eyring's, with no tunnelling or recrossing. The continuum is that of pure water at 25 °C at every temperature, which is a rough stand-in for a hot or concentrated bath, and its own entropy is counted in the energy. Bringing molecules together costs a gas's entropy here, so a barrier from the separate reactants probably grows too fast with temperature, by roughly 15 kJ/mol in 100 K, and these rates give no reliable activation energy."}, "known_errors": "These calculations missed their check against measurements, in every method. On 31 measured rates of molecules in water, ωB97M-V's barriers are 13 kJ/mol (17%) off on average, which is over a hundredfold in rate. It orders 49 of 53 clearly different pairs of molecules' rates rightly, but its differences are about as far off as the measured ones are large. Against 19 etch rates of Si, Ge and their compounds, each taken as one site's barrier, it's 27 kJ/mol (30%) off, and orders only 16 of 21 clear pairs rightly, so it doesn't predict selectivities. Its 22 activation energies are 30 kJ/mol (51%) too low on average. No molecule tested an oxidation, fluoride's attack on Si, or any bond of Si or Ge but Si–O, and nothing tested HfO₂, ZrO₂, a low-k film or any III–V compound but AlN. For metals, ωB97M-V's barriers are 15 kJ/mol (29%) too low on average for eight exchanges on dissolved Al and Ga. Against nine etch rates of metals' oxides they are 44 (54%) too low, and order only 8 of 14 clear pairs rightly. In our own tests, three new searches in place of the one, with an earlier and less thorough way of following them up, moved 102 barriers by 4 kJ/mol (6%) on average, 13 of them by over 10, and by at most 26. Converging and vibrating the structures again in a triple-zeta basis on every atom moved 21 smaller cases' barriers by 1.2 kJ/mol (1.4%) on average, and by at most 4. The forces leave out the grid's response. Adding it, on a finer grid, moved 34 structures' free energies by 0.3 kJ/mol on average (0.4% of a typical barrier), and by at most 3.", "separate_reactants": {"about": "The zero of every level is the cluster alone at 1 mol/L, and the etchant together with its waters at 1 mol/L, each in the continuum. Its metal has taken up no more water there, so the other levels include any that it then binds.", "cluster": {"centre": "Zr6", "centre's_charge": 1.87, "centre's_neighbours": [{"atoms": "Zr6–O5", "group": "O(Si), which leaves", "length_ang": 1.992, "bond_order": 0.78, "charge": -0.96, "hydrogen_bonds_accepted": 0}, {"atoms": "Zr6–O7", "group": "OH", "length_ang": 1.977, "bond_order": 0.9, "charge": -0.86, "hydrogen_bonds_accepted": 0, "angle_from_the_leaving_atom": 107}, {"atoms": "Zr6–O8", "group": "OH", "length_ang": 1.979, "bond_order": 0.9, "charge": -0.85, "hydrogen_bonds_accepted": 0, "angle_from_the_leaving_atom": 111}, {"atoms": "Zr6–O9", "group": "OH", "length_ang": 1.984, "bond_order": 0.89, "charge": -0.86, "hydrogen_bonds_accepted": 0, "angle_from_the_leaving_atom": 110}], "highest_filled_eV": -11.077, "lowest_empty_eV": 0.472, "imaginary_modes_counted_as_real_per_cm": ["19i"]}, "etchant_with_its_waters": {"molecules": "HF + 3 H₂O", "highest_filled_eV": -11.694}}, "mechanism": "binding first: the metal takes a new group, beside its waters or in place of one, and the bond breaks afterwards", "lowest_path_found": [{"point": "the reactants' complex", "molecules": "SiZrH₁₁O₉⁺ + F⁻ + H₂O", "free_energy_at_25_C_kJ_per_mol": {"ωB97M-V": -49.3, "PBE0-D3(BJ)": -35.5, "r²SCAN-D4": -50.2, "LC-ωPBE-D3(BJ)": -43.8, "ωB97M-V in C-PCM": -61.9}, "energy_without_thermal_terms_by_ωB97M-V_kJ_per_mol": -133.1, "centre": "Zr6", "centre's_charge": 1.75, "centre's_neighbours": [{"atoms": "Zr6–O5", "group": "O(Si), which leaves", "length_ang": 1.991, "bond_order": 0.84, "charge": -0.93, "hydrogen_bonds_accepted": 0}, {"atoms": "Zr6–O7", "group": "OH", "length_ang": 1.961, "bond_order": 0.98, "charge": -0.8, "hydrogen_bonds_accepted": 0, "angle_from_the_leaving_atom": 105}, {"atoms": "Zr6–O8", "group": "OH", "length_ang": 2.02, "bond_order": 0.79, "charge": -0.83, "hydrogen_bonds_accepted": 1, "angle_from_the_leaving_atom": 97}, {"atoms": "Zr6–O9", "group": "OH₂", "length_ang": 2.291, "bond_order": 0.33, "charge": -0.73, "hydrogen_bonds_accepted": 0, "angle_from_the_leaving_atom": 87}, {"atoms": "Zr6–O12", "group": "OH₂", "length_ang": 2.289, "bond_order": 0.33, "charge": -0.74, "hydrogen_bonds_accepted": 0, "angle_from_the_leaving_atom": 89}, {"atoms": "Zr6–O13", "group": "OH₂", "length_ang": 2.307, "bond_order": 0.3, "charge": -0.7, "hydrogen_bonds_accepted": 0, "angle_from_the_leaving_atom": 164}]}, {"point": "saddle 1", "what": "Between the two ends of its descents, Zr6–F10 forms.", "unstable_mode_per_cm": "90i", "that_mode_mostly_changes": ["Zr6–F10"], "free_energy_at_25_C_kJ_per_mol": {"ωB97M-V": -13.6, "PBE0-D3(BJ)": 4.0, "r²SCAN-D4": -15.1, "LC-ωPBE-D3(BJ)": -5.1, "ωB97M-V in C-PCM": -31.6}, "energy_without_thermal_terms_by_ωB97M-V_kJ_per_mol": -105.5, "centre": "Zr6", "centre's_charge": 1.75, "centre's_neighbours": [{"atoms": "Zr6–O5", "group": "O(Si), which leaves", "length_ang": 2.041, "bond_order": 0.69, "charge": -0.98, "hydrogen_bonds_accepted": 0}, {"atoms": "Zr6–O7", "group": "OH", "length_ang": 2.0, "bond_order": 0.87, "charge": -0.85, "hydrogen_bonds_accepted": 0, "angle_from_the_leaving_atom": 156}, {"atoms": "Zr6–O8", "group": "OH", "length_ang": 1.982, "bond_order": 0.94, "charge": -0.82, "hydrogen_bonds_accepted": 0, "angle_from_the_leaving_atom": 103}, {"atoms": "Zr6–O9", "group": "OH₂", "length_ang": 2.334, "bond_order": 0.3, "charge": -0.73, "hydrogen_bonds_accepted": 0, "angle_from_the_leaving_atom": 86}, {"atoms": "Zr6–F10", "group": "F", "length_ang": 2.859, "bond_order": 0.09, "charge": -0.7, "hydrogen_bonds_accepted": 3, "angle_from_the_leaving_atom": 75}, {"atoms": "Zr6–O12", "group": "OH₂", "length_ang": 2.293, "bond_order": 0.33, "charge": -0.72, "hydrogen_bonds_accepted": 0, "angle_from_the_leaving_atom": 84}, {"atoms": "Zr6–O13", "group": "OH₂", "length_ang": 2.271, "bond_order": 0.36, "charge": -0.7, "hydrogen_bonds_accepted": 0, "angle_from_the_leaving_atom": 89}]}, {"point": "intermediate 1", "what": "an intermediate with the bond whole, and a new group other than water on the metal", "molecules": "SiZrH₉O₈F + 2 H₂O", "free_energy_at_25_C_kJ_per_mol": {"ωB97M-V": -83.3, "PBE0-D3(BJ)": -69.0, "r²SCAN-D4": -82.3, "LC-ωPBE-D3(BJ)": -77.6, "ωB97M-V in C-PCM": -111.7}, "energy_without_thermal_terms_by_ωB97M-V_kJ_per_mol": -163.2, "centre": "Zr6", "centre's_charge": 1.77, "centre's_neighbours": [{"atoms": "Zr6–O5", "group": "O(Si), which leaves", "length_ang": 2.041, "bond_order": 0.7, "charge": -0.98, "hydrogen_bonds_accepted": 0}, {"atoms": "Zr6–O7", "group": "OH", "length_ang": 2.037, "bond_order": 0.75, "charge": -0.84, "hydrogen_bonds_accepted": 1, "angle_from_the_leaving_atom": 98}, {"atoms": "Zr6–O8", "group": "OH₂", "length_ang": 2.315, "bond_order": 0.3, "charge": -0.73, "hydrogen_bonds_accepted": 0, "angle_from_the_leaving_atom": 83}, {"atoms": "Zr6–O9", "group": "OH", "length_ang": 1.989, "bond_order": 0.9, "charge": -0.84, "hydrogen_bonds_accepted": 0, "angle_from_the_leaving_atom": 99}, {"atoms": "Zr6–F10", "group": "F", "length_ang": 2.011, "bond_order": 0.63, "charge": -0.61, "hydrogen_bonds_accepted": 0, "angle_from_the_leaving_atom": 155}, {"atoms": "Zr6–O13", "group": "OH₂", "length_ang": 2.344, "bond_order": 0.29, "charge": -0.72, "hydrogen_bonds_accepted": 0, "angle_from_the_leaving_atom": 80}]}, {"point": "saddle 2", "what": "Between the two ends of its descents, H20 moves from O8 to O11 and H21 moves from O11 to O5.", "unstable_mode_per_cm": "664i", "that_mode_mostly_changes": ["O5–H21", "O11–H21"], "free_energy_at_25_C_kJ_per_mol": {"ωB97M-V": -31.6, "PBE0-D3(BJ)": -24.3, "r²SCAN-D4": -42.4, "LC-ωPBE-D3(BJ)": -29.9, "ωB97M-V in C-PCM": -52.5}, "energy_without_thermal_terms_by_ωB97M-V_kJ_per_mol": -108.1, "centre": "Zr6", "centre's_charge": 1.78, "centre's_neighbours": [{"atoms": "Zr6–O5", "group": "O(Si), which leaves", "length_ang": 2.251, "bond_order": 0.37, "charge": -0.95, "hydrogen_bonds_accepted": 1}, {"atoms": "Zr6–O7", "group": "OH", "length_ang": 2.075, "bond_order": 0.67, "charge": -0.86, "hydrogen_bonds_accepted": 1, "angle_from_the_leaving_atom": 87}, {"atoms": "Zr6–O8", "group": "OH", "length_ang": 2.096, "bond_order": 0.63, "charge": -0.87, "hydrogen_bonds_accepted": 1, "angle_from_the_leaving_atom": 87}, {"atoms": "Zr6–O9", "group": "OH", "length_ang": 1.986, "bond_order": 0.9, "charge": -0.84, "hydrogen_bonds_accepted": 0, "angle_from_the_leaving_atom": 89}, {"atoms": "Zr6–F10", "group": "F", "length_ang": 1.994, "bond_order": 0.69, "charge": -0.58, "hydrogen_bonds_accepted": 0, "angle_from_the_leaving_atom": 172}, {"atoms": "Zr6–O13", "group": "OH₂", "length_ang": 2.342, "bond_order": 0.29, "charge": -0.72, "hydrogen_bonds_accepted": 0, "angle_from_the_leaving_atom": 82}], "other_changing_bonds": [{"atoms": "O5–H21", "length_ang": 1.235, "bond_order": 0.39}, {"atoms": "O8–H20", "length_ang": 1.588, "bond_order": 0.17}, {"atoms": "O11–H20", "length_ang": 1.023, "bond_order": 0.66}, {"atoms": "O11–H21", "length_ang": 1.192, "bond_order": 0.44}]}, {"point": "intermediate 2", "what": "an intermediate with the bond whole, and a new group other than water on the metal", "molecules": "SiZrH₉O₈F + 2 H₂O", "free_energy_at_25_C_kJ_per_mol": {"ωB97M-V": -42.8, "PBE0-D3(BJ)": -31.4, "r²SCAN-D4": -46.4, "LC-ωPBE-D3(BJ)": -37.9, "ωB97M-V in C-PCM": -62.0}, "energy_without_thermal_terms_by_ωB97M-V_kJ_per_mol": -127.4, "centre": "Zr6", "centre's_charge": 1.79, "centre's_neighbours": [{"atoms": "Zr6–O5", "group": "OH(Si), which leaves", "length_ang": 2.376, "bond_order": 0.26, "charge": -0.87, "hydrogen_bonds_accepted": 0}, {"atoms": "Zr6–O7", "group": "OH", "length_ang": 1.989, "bond_order": 0.9, "charge": -0.84, "hydrogen_bonds_accepted": 0, "angle_from_the_leaving_atom": 175}, {"atoms": "Zr6–O8", "group": "OH", "length_ang": 2.061, "bond_order": 0.7, "charge": -0.86, "hydrogen_bonds_accepted": 1, "angle_from_the_leaving_atom": 88}, {"atoms": "Zr6–O9", "group": "OH₂", "length_ang": 2.308, "bond_order": 0.31, "charge": -0.72, "hydrogen_bonds_accepted": 0, "angle_from_the_leaving_atom": 81}, {"atoms": "Zr6–F10", "group": "F", "length_ang": 1.984, "bond_order": 0.69, "charge": -0.57, "hydrogen_bonds_accepted": 0, "angle_from_the_leaving_atom": 83}, {"atoms": "Zr6–O12", "group": "OH", "length_ang": 2.074, "bond_order": 0.66, "charge": -0.86, "hydrogen_bonds_accepted": 1, "angle_from_the_leaving_atom": 83}]}, {"point": "saddle 3", "what": "Between the two ends of its descents, Zr6–O5 breaks.", "unstable_mode_per_cm": "76i", "that_mode_mostly_changes": ["O5–Zr6"], "free_energy_at_25_C_kJ_per_mol": {"ωB97M-V": -27.1, "PBE0-D3(BJ)": -20.4, "r²SCAN-D4": -32.8, "LC-ωPBE-D3(BJ)": -23.9, "ωB97M-V in C-PCM": -36.8}, "energy_without_thermal_terms_by_ωB97M-V_kJ_per_mol": -107.9, "centre": "Zr6", "centre's_charge": 1.84, "centre's_neighbours": [{"atoms": "Zr6–O5", "group": "OH(Si), which leaves", "length_ang": 3.149, "bond_order": 0.06, "charge": -0.89, "hydrogen_bonds_accepted": 1}, {"atoms": "Zr6–O7", "group": "OH", "length_ang": 1.962, "bond_order": 0.97, "charge": -0.81, "hydrogen_bonds_accepted": 0, "angle_from_the_leaving_atom": 174}, {"atoms": "Zr6–O8", "group": "OH₂", "length_ang": 2.281, "bond_order": 0.34, "charge": -0.73, "hydrogen_bonds_accepted": 0, "angle_from_the_leaving_atom": 83}, {"atoms": "Zr6–O9", "group": "OH", "length_ang": 2.032, "bond_order": 0.76, "charge": -0.83, "hydrogen_bonds_accepted": 1, "angle_from_the_leaving_atom": 75}, {"atoms": "Zr6–F10", "group": "F", "length_ang": 2.018, "bond_order": 0.61, "charge": -0.57, "hydrogen_bonds_accepted": 1, "angle_from_the_leaving_atom": 68}, {"atoms": "Zr6–O13", "group": "OH", "length_ang": 2.03, "bond_order": 0.75, "charge": -0.85, "hydrogen_bonds_accepted": 1, "angle_from_the_leaving_atom": 79}]}, {"point": "the products' complex", "molecules": "ZrH₇O₅F + SiH₄O₄ + H₂O", "free_energy_at_25_C_kJ_per_mol": {"ωB97M-V": -58.5, "PBE0-D3(BJ)": -43.8, "r²SCAN-D4": -58.3, "LC-ωPBE-D3(BJ)": -52.8, "ωB97M-V in C-PCM": -80.8}, "energy_without_thermal_terms_by_ωB97M-V_kJ_per_mol": -134.4, "centre": "Zr6", "centre's_charge": 1.78, "centre's_neighbours": [{"atoms": "Zr6–O5", "group": "OH(Si), which leaves", "length_ang": 6.015, "bond_order": 0, "charge": -0.91, "hydrogen_bonds_accepted": 0}, {"atoms": "Zr6–O7", "group": "OH", "length_ang": 2.047, "bond_order": 0.72, "charge": -0.84, "hydrogen_bonds_accepted": 1}, {"atoms": "Zr6–O8", "group": "OH", "length_ang": 1.994, "bond_order": 0.89, "charge": -0.85, "hydrogen_bonds_accepted": 0}, {"atoms": "Zr6–O9", "group": "OH", "length_ang": 2.046, "bond_order": 0.72, "charge": -0.85, "hydrogen_bonds_accepted": 1}, {"atoms": "Zr6–F10", "group": "F", "length_ang": 2.013, "bond_order": 0.63, "charge": -0.6, "hydrogen_bonds_accepted": 0}, {"atoms": "Zr6–O12", "group": "OH₂", "length_ang": 2.338, "bond_order": 0.29, "charge": -0.72, "hydrogen_bonds_accepted": 0}, {"atoms": "Zr6–O13", "group": "OH₂", "length_ang": 2.321, "bond_order": 0.31, "charge": -0.72, "hydrogen_bonds_accepted": 0}]}], "barrier": {"at_25_C_kJ_per_mol": {"ωB97M-V": 56.2, "PBE0-D3(BJ)": 48.7, "r²SCAN-D4": 49.5, "LC-ωPBE-D3(BJ)": 53.7, "ωB97M-V in C-PCM": 74.9}, "range_over_the_methods_kJ_per_mol": 26.2, "that_range_as_percent_of_ωB97M-V's_barrier": 47, "by_ωB97M-V_it_runs": "from intermediate 1 to saddle 3", "its_parts_by_ωB97M-V_kJ_per_mol": {"energy_in_a_vacuum": 73.9, "the_continuum": -18.6, "zero_point_energy": -2.1, "thermal_enthalpy": -3.2, "minus_T_times_entropy": 6.3}, "the_same_rise_by_the_structures'_B3LYP-D4_kJ_per_mol": 56.7}, "rates": [{"celsius": 25, "barrier_by_ωB97M-V_kJ_per_mol": 56.2, "log10_of_the_rate_per_second_with_1_mol_per_L_of_etchant": {"ωB97M-V": 2.9, "PBE0-D3(BJ)": 4.3, "r²SCAN-D4": 4.1, "LC-ωPBE-D3(BJ)": 3.4, "ωB97M-V in C-PCM": -0.3}}, {"celsius": 80, "barrier_by_ωB97M-V_kJ_per_mol": 57.5, "log10_of_the_rate_per_second_with_1_mol_per_L_of_etchant": {"ωB97M-V": 4.4, "PBE0-D3(BJ)": 5.5, "r²SCAN-D4": 5.4, "LC-ωPBE-D3(BJ)": 4.7, "ωB97M-V in C-PCM": 1.6}}], "net_reaction": {"about": "That bond's reaction with the neutral reagent, between separate molecules in the continuum with no explicit water, each at 1 mol/L but for water, which is pure. Against eight measured equilibria, ωB97M-V's net reactions are 28 kJ/mol (109%) too favourable for the four in which HF replaces a borate's OH, and 6 (47%) off on average for the rest. Against the NBS tables (Wagman et al., J. Phys. Chem. Ref. Data 11, Suppl. 2, 1982), ωB97M-V in SMD hydrates a lone HF 14 kJ/mol (43%) too weakly, and a water 4 kJ/mol (16%) too strongly, which by itself makes the side with HF too high.", "smiles": "F + O[Si](O)(O)[O][Zr]([OH])([OH])[OH] >> O[Si](O)(O)O + [OH][Zr]([OH])([OH])[F]", "free_energy_at_25_C_kJ_per_mol": {"ωB97M-V": -42.5, "PBE0-D3(BJ)": -40.9, "r²SCAN-D4": -46.2, "LC-ωPBE-D3(BJ)": -43.2, "CCSD(T)": -38.0, "ωB97M-V in C-PCM": -37.5}, "energy_without_thermal_terms_by_ωB97M-V_kJ_per_mol": -33.7}, "other_saddles_or_held_points": {"about": "These are the structures' own B3LYP-D4 energies, with no thermal terms, above the reactants' complex. None is on the paths above.", "list": [{"between": ["the reactants' complex", "intermediate 2"], "is_a_saddle": true, "energy_kJ_per_mol": 63.9, "changing_bonds_ang": ["Zr–F 3.17", "F–H 1.00", "O–H 1.45"]}]}, "starts_in_the_search": 11015, "series": ["M(OH)₃–OSi(OH)₃, in which what changes is the element M", "Zr(OH)₃–OSi(OH)₃ with each etchant"], "structures_ang": {"the separate cluster": ["O 0.551 -0.863 -2.465", "Si 1.093 -1.087 -0.927", "O 0.850 -2.677 -0.603", "O 2.706 -0.822 -0.790", "O 0.374 -0.093 0.111", "Zr -0.959 0.975 1.136", "O -1.797 2.242 -0.129", "O -0.093 1.883 2.666", "O -2.342 -0.222 1.905", "H 0.480 0.044 -2.799", "H -1.749 3.208 -0.177", "H 3.302 -1.321 -1.368", "H -0.033 -3.050 -0.747", "H 0.793 2.274 2.696", "H -3.176 -0.490 1.492"], "the reactants' complex": ["O -0.114 -1.664 -3.658", "Si 0.421 -0.728 -2.415", "O 1.918 -1.330 -2.128", "O 0.442 0.822 -2.938", "O -0.498 -0.854 -1.082", "Zr -0.921 -0.371 0.802", "O -2.689 -1.145 1.147", "O 0.352 -1.671 1.679", "O -1.894 1.533 -0.019", "F 0.066 2.651 -1.146", "O 2.658 -0.911 0.471", "O 0.812 1.123 0.763", "O -1.176 0.774 2.789", "H -0.889 -1.355 -4.149", "H 2.270 -1.216 -1.211", "H 0.305 1.552 -2.268", "H -3.604 -1.011 1.422", "H 0.338 -1.938 2.610", "H -1.221 2.105 -0.517", "H -0.407 1.220 3.180", "H 1.958 -1.354 1.015", "H 3.512 -1.144 0.866", "H 0.704 1.800 0.029", "H 1.668 0.656 0.635", "H -2.361 2.114 0.602", "H -1.649 0.342 3.519"], "saddle 1": ["O 0.265 -2.429 -1.343", "Si -0.769 -1.187 -1.576", "O -1.012 -1.139 -3.203", "O -2.229 -1.442 -0.825", "O -0.198 0.173 -0.943", "Zr 1.036 1.169 0.342", "O 2.551 1.381 1.630", "O 1.061 3.005 -0.401", "O 0.423 -0.447 1.911", "F 2.075 -1.492 0.228", "O -2.290 -0.282 1.652", "O 2.679 0.535 -1.126", "O -0.806 1.940 1.425", "H 1.017 -2.187 -0.726", "H -1.733 -0.587 -3.538", "H -2.746 -2.230 -1.049", "H 3.043 0.751 2.174", "H 0.340 3.492 -0.826", "H -0.534 -0.678 1.928", "H -1.220 2.737 1.058", "H -3.043 -0.502 2.221", "H -2.440 -0.732 0.786", "H 2.412 0.511 -2.060", "H 2.710 -0.415 -0.815", "H 0.929 -1.204 1.534", "H -1.522 1.259 1.544"], "intermediate 1": ["O -0.909 -1.780 2.012", "Si -1.665 -0.463 1.416", "O -2.762 -0.850 0.228", "O -2.457 0.137 2.725", "O -0.671 0.571 0.698", "Zr 0.125 1.390 -0.993", "O 2.058 1.537 -0.367", "O 0.597 -0.816 -1.517", "O -0.431 3.278 -0.712", "F 0.404 1.542 -2.980", "O 3.024 -0.305 1.345", "O 1.354 -2.248 0.599", "O -1.999 0.787 -1.781", "H -0.082 -2.053 1.540", "H -3.523 -1.416 0.423", "H -3.088 0.857 2.580", "H 2.472 2.399 -0.216", "H 1.138 -1.008 -2.298", "H -0.449 4.057 -1.284", "H 0.900 -1.432 -0.793", "H 3.958 -0.450 1.131", "H 2.714 0.399 0.710", "H 1.775 -3.116 0.508", "H 2.057 -1.618 0.927", "H -2.455 0.126 -1.206", "H -2.082 0.473 -2.695"], "saddle 2": ["O -1.821 -1.301 1.179", "Si -1.449 0.293 1.416", "O -1.586 0.655 3.009", "O -2.455 1.321 0.660", "O 0.057 0.451 0.812", "Zr 0.874 1.477 -1.018", "O -1.078 2.011 -1.475", "O 2.593 0.305 -0.766", "O 1.361 3.040 0.105", "F 1.536 2.134 -2.780", "O 1.791 -1.193 1.149", "O 0.046 -2.641 -0.343", "O 0.192 -0.520 -2.035", "H -2.640 -1.665 1.548", "H -1.230 0.034 3.662", "H -2.071 1.661 -0.205", "H -1.540 1.700 -2.267", "H 2.951 -0.207 -1.506", "H 1.231 3.282 1.031", "H 2.323 -0.728 0.409", "H 0.895 -0.406 1.106", "H 1.377 -1.969 0.699", "H -0.732 -2.358 0.190", "H -0.131 -3.547 -0.638", "H -0.675 -0.487 -2.468", "H 0.177 -1.341 -1.474"], "intermediate 2": ["O -1.947 -0.623 2.176", "Si -1.818 0.670 1.213", "O -2.322 1.951 2.097", "O -2.695 0.625 -0.161", "O -0.206 0.769 0.798", "Zr 1.579 -0.799 0.747", "O 2.950 -2.237 0.667", "O 2.377 0.291 -0.809", "O 0.327 -1.637 -1.002", "F 2.289 0.308 2.233", "O 0.599 2.198 -1.256", "O 0.258 -1.958 1.849", "O -1.046 0.279 -2.306", "H -1.149 -1.242 2.127", "H -2.607 2.750 1.628", "H -2.214 0.438 -1.005", "H 2.962 -3.077 1.148", "H 2.568 -0.091 -1.678", "H -0.157 -0.972 -1.564", "H -1.301 0.231 -3.240", "H 0.882 3.125 -1.268", "H 1.419 1.630 -1.186", "H 0.027 1.458 0.105", "H 0.060 -2.881 1.634", "H -0.335 -2.300 -0.749", "H -0.501 1.092 -2.198"], "saddle 3": ["O -2.932 -0.654 -0.188", "Si -2.238 0.798 -0.491", "O -3.168 1.586 -1.580", "O -2.163 1.800 0.791", "O -0.713 0.456 -1.003", "Zr 0.944 -0.627 1.445", "O 1.820 -1.408 3.017", "O 1.473 -2.287 -0.026", "O 0.022 1.052 2.122", "F -0.837 -1.562 1.272", "O 0.076 -1.857 -2.199", "O 1.210 2.255 -1.141", "O 2.374 0.430 0.466", "H -2.356 -1.236 0.349", "H -3.476 1.106 -2.363", "H -1.377 1.619 1.381", "H 2.690 -1.199 3.388", "H 2.412 -2.367 -0.260", "H 0.535 1.809 2.443", "H 0.966 -2.224 -0.897", "H -0.290 -1.005 -1.855", "H -0.689 -2.445 -2.295", "H -0.051 1.200 -1.116", "H 1.001 3.066 -0.654", "H 1.732 1.693 -0.507", "H 3.034 0.002 -0.099"], "the products' complex": ["O -0.704 2.423 -0.652", "Si -0.994 2.487 0.985", "O -1.831 1.176 1.456", "O 0.475 2.627 1.664", "O -1.937 3.760 1.387", "Zr 1.355 -1.171 0.367", "O 1.827 0.372 1.627", "O 1.657 -2.663 1.655", "O -0.679 -0.975 0.469", "F 3.105 -1.385 -0.603", "O -1.827 -2.117 -1.918", "O 1.153 0.509 -1.246", "O 0.769 -2.588 -1.375", "H -1.468 2.328 -1.243", "H -1.441 0.307 1.127", "H 1.044 1.797 1.667", "H 2.170 0.182 2.513", "H 1.053 -3.052 2.303", "H -0.158 -2.505 -1.719", "H 1.358 -2.652 -2.143", "H -2.046 -1.547 -2.672", "H -2.459 -2.852 -1.960", "H 1.961 0.936 -1.569", "H 0.488 1.229 -1.107", "H -1.266 -1.281 -0.247", "H -1.606 4.657 1.234"]}, "run_times": ["search by a learned potential (OrbMol-v2) plus a model of solvation (26 atoms): 658 s on 32 vCPUs (Intel Xeon).", "convergence of saddles, with the descents to their ends, by B3LYP-D4 in C-PCM water, in PySCF, 6 runs (26 atoms): 566 to 1,380 s each on 8 vCPUs (AMD EPYC, Intel Xeon).", "relaxation of the lowest candidates by B3LYP-D4 in C-PCM water, in PySCF, 5 runs (15 to 26 atoms): 377 to 887 s each on 8 vCPUs (AMD EPYC, Intel Xeon).", "search by a learned potential (OrbMol-v2) plus a model of solvation, 5 runs (11 to 26 atoms): 125 to 1,655 s each on 16 vCPUs (AMD EPYC, Intel Xeon).", "vibrations by B3LYP-D4 in C-PCM water, in PySCF, 7 runs (26 atoms): 407 to 977 s each on 32 vCPUs (AMD EPYC, Intel Xeon).", "def2-TZVPD single points in PySCF, in four functionals in SMD water, and in ωB97M-V also in C-PCM and a vacuum, 9 runs (26 atoms): 534 to 795 s each on 8 vCPUs (AMD EPYC, Intel Xeon).", "vibrations by B3LYP-D4 in C-PCM water, in PySCF (15 atoms): 196 s on 16 vCPUs (AMD EPYC).", "relaxation of the lowest candidates by B3LYP-D4 in C-PCM water, in PySCF, 8 runs (2 to 11 atoms): 12 to 132 s each on 4 vCPUs (AMD EPYC, Intel Xeon).", "vibrations by B3LYP-D4 in C-PCM water, in PySCF, 5 runs (2 to 11 atoms): 7 to 133 s each on 4 vCPUs (AMD EPYC, Intel Xeon).", "def2-TZVPD single points in PySCF, in four functionals in SMD water, and in ωB97M-V also in C-PCM and a vacuum, 6 runs (2 to 15 atoms): 11 to 393 s each on 4 vCPUs (AMD EPYC, Intel Xeon).", "search by a learned potential (OrbMol-v2) plus a model of solvation, 3 runs (2 to 9 atoms): 11 to 240 s each on 4 vCPUs (AMD EPYC)."]}